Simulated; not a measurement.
{"formula": "Fe2Sb3Se", "space_group": "Pm", "property": "electric field gradients and quadrupole couplings", "method": {"name": "r²SCAN", "program": "dft", "known_error": "In our tests on 74 crystals, none a known magnet or with a U, 83 quadrupole couplings lay typically 10% from the measured ones, but small ones can be far off, and in four salts with nearly degenerate d orbitals Fe's Mössbauer splittings were mostly 1.6 to 3 times too large."}, "notes": ["The gradients are for atoms at rest. Vzz is the tensor's principal value of largest size. A coupling is the size of eQVzz/h, for the isotope's tabulated quadrupole moment Q (Stone, IAEA, INDC(NDS)-0833, 2021). A site's number counts its element's sites in the structure's order.", "Spin–orbit coupling is left out, which can move the gradients at and beside Sb. In our tests it moved some heavy elements' by next to nothing, and Bi's in Bi₂Se₃ by over half.", "The gradients are those of the magnetic state, whose order, uneven filling of the orbitals or slight distortion can give a site a gradient or an asymmetry that the structure's symmetry forbids. Where it makes a site's atoms differ, the largest is given. An NQR line leaves out the hyperfine field of that order, which would split it.", "The remaining notes are on the crystal's structure and ground state.", "r²SCAN can give a metal moments that are too large, or that the real one lacks, and can choose the wrong order.", "r²SCAN puts the magnetic metals Cr, Fe and Co too low in energy beside many of their compounds, so this crystal's energy above the hull may be too high."], "caution": "Some of these results are doubtful; see the notes after them.", "values": {"sites": {"Fe1": {"Vzz_1e21_V_per_m2": -11.6, "asymmetry": 0.29}, "Fe2": {"Vzz_1e21_V_per_m2": 5.69, "asymmetry": 0.61}, "Sb1": {"Vzz_1e21_V_per_m2": -20.7, "asymmetry": 0.08, "Vzz_axis": "towards a neighbouring Fe", "isotope": "121Sb", "quadrupole_coupling_size_MHz": 271, "highest_NQR_line_MHz": 81.3}, "Sb2": {"Vzz_1e21_V_per_m2": -21.2, "asymmetry": 0.11, "Vzz_axis": "at 16° to its shortest bond (to Fe)", "isotope": "121Sb", "quadrupole_coupling_size_MHz": 279, "highest_NQR_line_MHz": 83.5}, "Sb3": {"Vzz_1e21_V_per_m2": 29.5, "asymmetry": 0.79, "Vzz_axis": "towards a neighbouring Se", "isotope": "121Sb", "quadrupole_coupling_size_MHz": 387, "highest_NQR_line_MHz": 106}, "Se": {"Vzz_1e21_V_per_m2": 9.61, "asymmetry": 0.55}}}, "structure": {"cell": {"a": 5.452, "b": 3.463, "c": 6.394, "beta": 91.58}, "sites": [["Fe", "1a", 0, 0, 0], ["Fe", "1b", 0.4731, 0.5, 0.4808], ["Sb", "1a", 0.1792, 0, 0.6372], ["Sb", "1a", 0.7827, 0, 0.3457], ["Sb", "1b", 0.6853, 0.5, 0.8505], ["Se", "1b", 0.286, 0.5, 0.1298]], "relaxed_in": "r²SCAN", "starting_structure": "a calculated one from the Open Quantum Materials Database"}, "ground_state": {"method": "r²SCAN", "program": "dft", "energy_above_hull_meV_per_atom": 121, "magnetic_order": "ferrimagnetic"}, "notes_on_the_results": {"notes": ["By Löwdin's projections, Sb1's p orbital along the axis of Vzz holds 1.27 electrons, and the two across it 1.08 each on average; Sb2's p orbital along the axis of Vzz holds 1.27 electrons, and the two across it 1.06 each on average; Sb3's p orbital along the axis of Vzz holds 0.91 electrons, and the two across it 1.17 each on average. These counts move charge from anions to cations, so they compare only between sites with like neighbours, and to about 0.03 electron. In our tests such counts followed large changes of a gradient, but not always those of about 10%.", "At Fe1, Fe2 and Se, a coarser mesh of k-points may change the gradient by up to a quarter, or by 0.04 × 10²¹ V/m² where it is small."]}, "run_times": {"this_property": ["r²SCAN single point with electric field gradients, 2 runs (6 atoms, spin-polarised): 2.6 min (1,512 k-points) and 5.6 min (3,366 k-points) on 16 vCPUs (AMD EPYC).", "r²SCAN single point (6 atoms, 720 k-points, spin-polarised): 79 s on 16 vCPUs (AMD EPYC).", "Together these used 2.5 vCPU-hours."]}}